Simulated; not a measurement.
{"formula": "Ba2LuNpO6", "space_group": "Fm-3m", "property": "orbital make-up of the electronic states", "method": {"name": "r²SCAN+U (U = 1 eV on Np), with Löwdin's projections of the states", "program": "dft", "known_error": "We haven't tested it with a U on an f shell, and without a U another choice of orbitals often changes a share by 10 to 60% of itself, and typically moves a centre by 0.1 eV, or by 0.3 for an early metal's d and 0.7 for a metal's p."}, "notes": ["The DFT code projects the states on free atoms' orbitals, made orthogonal by Löwdin's method, and our own script averages over energy, so counts and shares are approximate.", "A shell's centre is the mean energy of the middle 80% of its filled states, over all its element's atoms, and its marks are the means around their 10% and 90% points. Its count includes its share of the bonds, so a formally empty shell has one too.", "What a shell has below the lowest energy that is counted, as in the 2s bands of N, O and F, is left out, so its count can be short.", "Energies are from the valence-band top, and states are counted down to −12 eV, or −17 for Ba 5p. A shell may have gaps between its marks, so its centre is a mean and needn't be a level. Weight in a distant band can pull a mark far out, and the centre too.", "The U lowers the filled states of the shell that it acts on and raises the empty ones, so these figures depend on its size.", "In reality the 5f states of Np are much changed by spin–orbit coupling and by correlation, which are left out, so their figures are only a rough guide.", "The shares of the highest filled and the lowest empty state are means over any states that are degenerate with them. Those within 0.3 eV can differ, since a flatter band nearby can outweigh that state.", "The rest of the states lies in shells that aren't named, such as most elements' outer s, or in no orbital, as between the atoms. Most metals' empty p shells aren't projected on, so their neighbours' counts and shares take in part of that weight.", "The empty d shell of Ba is projected on for the shares, and not for the counts.", "The d shells of Ba, Lu and Np are wide enough to take in part of the neighbours' states, so their weight in the filled states can be too high.", "r²SCAN puts Lu's filled 4f levels too high, so their centre is too shallow.", "These states are calculated without spin–orbit coupling, which would split Ba 5p and Lu 4f.", "The remaining notes are on the crystal's structure and ground state.", "The ground state's moments on neptunium are the spins alone, without the orbital moments that spin–orbit coupling brings. The real moments on neptunium, and their order, may be quite different, or they may vanish.", "With spin–orbit coupling a gap in r²SCAN+U is usually too narrow, so it needn't be nearer the real one than the gap without.", "r²SCAN+U can choose the wrong magnetic order, or give one to a crystal that really has none."], "caution": "The crystal's structure or ground state is in some doubt; see the notes after the results.", "structure": {"cell": {"a": 8.647}, "sites": [["Ba", "8c", 0.25, 0.25, 0.25], ["Lu", "4a", 0, 0, 0], ["Np", "4b", 0.5, 0.5, 0.5], ["O", "24e", 0.253, 0, 0]], "relaxed_in": "r²SCAN+U (U = 1 eV on Np)", "starting_structure": "a guess, made by putting other elements into another crystal's structure, and relaxing or resizing it with learned potentials"}, "values": {"filled_shells": {"Ba 5p": {"electrons_per_atom": 5.9, "centre_eV": -12.68, "lower_mark_eV": -12.9, "upper_mark_eV": -12.4}, "Lu 5d": {"electrons_per_atom": 1.3, "centre_eV": -3.82, "lower_mark_eV": -4.8, "upper_mark_eV": -2.7}, "Lu 4f": {"electrons_per_atom": 14.0, "centre_eV": -2.75, "lower_mark_eV": -3.3, "upper_mark_eV": -2.1}, "Np 6d": {"electrons_per_atom": 1.6, "centre_eV": -4.21, "lower_mark_eV": -4.8, "upper_mark_eV": -3.3}, "Np 5f": {"electrons_per_atom": 3.6, "centre_eV": -1.9, "lower_mark_eV": -3.6, "upper_mark_eV": -0.2}, "O 2p": {"electrons_per_atom": 4.9, "centre_eV": -3.21, "lower_mark_eV": -4.6, "upper_mark_eV": -1.8}}, "shares_within_0.3_eV_of_the_valence_band_top_percent": {"Np 5f": 76, "O 2p": 19, "Ba 5d": 2, "Lu 5d": 1, "the rest": 1}, "shares_within_0.3_eV_of_the_conduction_band_bottom_percent": {"Np 5f": 81, "O 2p": 12, "Lu 5d": 2, "Ba 5d": 1, "the rest": 3}, "shares_of_the_highest_filled_state_percent": {"Np 5f": 71, "O 2p": 28, "the rest": 1}, "shares_of_the_lowest_empty_state_percent": {"Np 5f": 87, "O 2p": 6, "Lu 5d": 3, "Ba 5d": 2, "the rest": 1}}, "ground_state": {"method": "r²SCAN+U", "program": "dft", "energy_above_hull_meV_per_atom": 0, "magnetic_order": "antiferromagnetic"}, "notes_on_the_results": {"notes": ["The highest energy at which Ba 5p holds most of the states is −12.50 eV, and the next band begins 7.20 eV above that.", "The remaining notes are on the crystal's structure and ground state.", "An order of the f orbitals strains the crystal by up to 0.4% and shifts atoms by up to 0.02 Å, which is averaged out in the structure that is given.", "The electrons with a U may settle in several states, and this is the lowest that a search found in this cell."]}, "run_times": {"this_property": ["r²SCAN+U single point with density of states, 2 runs (20 atoms, 5×5×5 k-mesh, 11×11×11 k-mesh for the density of states, spin-polarised): 2.3 to 4.6 min each on 16 vCPUs (Intel Xeon).", "Of these, the runs added for the analysis of the shells (methods run: r²SCAN+U) used 37 vCPU-minutes.", "Of these, the runs added for the analysis of the band edges (methods run: r²SCAN+U) used 73 vCPU-minutes.", "A calculation may also rest on runs that weren't added for it."]}}